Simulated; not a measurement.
{"formula": "C32H36Al2Cl2CrN2S2", "space_group": "P-1", "property": "magnetic ground state among collinear orders", "method": {"name": "r²SCAN+rVV10", "program": "dft", "known_error": "On insulators without a U in our tests, it told rightly whether a magnet has a net moment or is an antiferromagnet in 124 of 135, missed measured ordered moments by 0.4 μB on average, and gave an order to 9 of 22 that really have none. Its competing phases and elements may have used any of our builds. Put on one zero, their energies agreed within 0.13 meV per atom in nine of ten, but about one magnetic run in fifty ended in another state."}, "notes": ["The moments are spins alone, and a site's is that within a sphere whose radius is about 0.4 of its atom's shortest bond.", "Without a U, the gap in r²SCAN+rVV10 of a compound with moments on an open d shell can be several times too narrow."], "caution": "Some of these results are doubtful; see the notes after them.", "values": {"magnetic_order": "ferromagnetic", "kind_of_order_is_decided_in_this_method": false, "net_moment_μB_per_formula_unit": 4.0, "magnetisation_T": 0.059, "site_moments_μB": {"Cr": 3.16}}, "structure": {"cell": {"a": 9.159, "b": 9.781, "c": 9.785, "alpha": 106.31, "beta": 94.19, "gamma": 107.3}, "sites": [["N", "2i", 0.0276, 0.2168, 0.1442], ["H", "2i", 0.0346, 0.1662, 0.558], ["H", "2i", 0.1354, 0.3721, 0.8015], ["H", "2i", 0.15, 0.3293, 0.5295], ["H", "2i", 0.1889, 0.8902, 0.1004], ["H", "2i", 0.1958, 0.0198, 0.4103], ["H", "2i", 0.2651, 0.7191, 0.6569], ["H", "2i", 0.2815, 0.8493, 0.5636], ["H", "2i", 0.2838, 0.1431, 0.0776], ["H", "2i", 0.3213, 0.1948, 0.4087], ["H", "2i", 0.3011, 0.1574, 0.5738], ["H", "2i", 0.3331, 0.5012, 0.025], ["H", "2i", 0.3559, 0.7606, 0.1744], ["H", "2i", 0.3903, 0.9346, 0.8913], ["H", "2i", 0.4, 0.0652, 0.7977], ["H", "2i", 0.408, 0.6603, 0.4168], ["H", "2i", 0.3805, 0.4407, 0.6545], ["H", "2i", 0.4461, 0.6999, 0.8262], ["H", "2i", 0.5119, 0.9445, 0.7604], ["Cr", "1a", 0, 0, 0], ["Al", "2i", 0.0535, 0.8411, 0.6886], ["C", "2i", 0.0543, 0.5599, 0.8244], ["C", "2i", 0.0672, 0.7066, 0.9066], ["C", "2i", 0.1038, 0.206, 0.4809], ["C", "2i", 0.1486, 0.4859, 0.8671], ["C", "2i", 0.1768, 0.777, 0.0329], ["C", "2i", 0.1888, 0.3104, 0.193], ["C", "2i", 0.2273, 0.4576, 0.2879], ["C", "2i", 0.2373, 0.1414, 0.4679], ["C", "2i", 0.2587, 0.5584, 0.9924], ["C", "2i", 0.2638, 0.8338, 0.6689], ["C", "2i", 0.272, 0.7037, 0.0755], ["C", "2i", 0.3087, 0.256, 0.1528], ["C", "2i", 0.3815, 0.5469, 0.3429], ["C", "2i", 0.3986, 0.9502, 0.7852], ["C", "2i", 0.4629, 0.3447, 0.2073], ["C", "2i", 0.4995, 0.4899, 0.3028], ["S", "2i", 0.077, 0.5275, 0.3398], ["Cl", "2i", 0.0945, 0.0922, 0.8143]], "relaxed_in": "r²SCAN+rVV10", "starting_structure": "a measured one from the Crystallography Open Database"}, "ground_state": {"method": "r²SCAN+rVV10", "program": "dft", "energy_above_hull_meV_per_atom": 220}, "notes_on_the_results": {"notes": ["Its volume ends 6% smaller than in the measured structure from which it began. The calculation leaves out thermal and zero-point expansion.", "The magnetic order is undecided, since the lowest states are too close to rank with confidence. One of them has opposed spins and no net moment, and the values are for another. The spins lie 9.2 Å or more apart and hardly couple, so they would be paramagnetic at all but the lowest temperatures.", "This is the lowest state found from eight collinear starts. With the full k-points, and relaxed only where that promised a gain, the best other state, in which the share of Cr–Cr pairs that are opposed is none at 9.16 Å and half at 9.78 Å, lies within 0.1 meV per Cr of it.", "Other spin states of Cr were relaxed from the one that is given, of a net 4 μB per Cr, with any net moment held. They kept its symmetry, so another distortion could lower them. The state of 2 μB lies 1132 meV per Cr higher. Removing the spin costs 3.4 eV with no atom moved, so that wasn't relaxed."]}}